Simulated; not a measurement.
{"formula": "HgV2Cl4", "space_group": "C2/m", "property": "orbital make-up of the electronic states", "method": {"name": "r²SCAN+U+rVV10 (U = 1 eV on V), with Löwdin's projections of the states", "program": "our DFT code", "known_error": "In our tests on eleven compounds of Cr to Ni, VASP's U, which acts on other orbitals than our DFT code's, gave the d states 1 to 9 points more of the valence edge, in one made the lowest empty state another band's, and moved the d states' centre up by up to 0.4 eV and the anion's p down by up to 0.6 in the five where those were compared, while another choice of orbitals often changes a share by 10 to 60% of itself."}, "notes": ["Our DFT code projects the states on free atoms' orbitals, made orthogonal by Löwdin's method, and our own script averages over energy, so counts and shares are approximate.", "A shell's centre is the mean energy of the middle 80% of its filled states, over all its element's atoms, and its marks are the means around their 10% and 90% points. Its count includes its share of the bonds, so a formally empty shell has one too.", "Energies are from the valence-band top, and states are counted down to −17 eV. A shell may have gaps between its marks, so its centre is a mean and needn't be a level. Weight in a distant band can pull a mark far out, and the centre too.", "The U lowers the filled states of the shell that it acts on and raises the empty ones, so these figures depend on its size.", "The shares of the highest filled and the lowest empty state are means over any states that are degenerate with them. Those within 0.3 eV can differ, since a flatter band nearby can outweigh that state.", "These states are calculated without spin–orbit coupling, which would split Hg 5d.", "The remaining notes are on the crystal's structure and ground state.", "A non-collinear magnetic order, of which none was calculated, may be lower.", "In our tests on five chlorides and bromides, the gap in r²SCAN with a U was up to 1.5 eV too narrow.", "r²SCAN+U+rVV10 can choose the wrong magnetic order, or give one to a crystal that really has none."], "caution": "Some of these results are doubtful; see the notes after them.", "values": {"filled_shells": {"Hg 5d": {"electrons_per_atom": 10.0, "centre_eV": -4.63, "lower_mark_eV": -4.9, "upper_mark_eV": -4.4}, "V 3d": {"electrons_per_atom": 3.7, "centre_eV": -1.43, "lower_mark_eV": -5.0, "upper_mark_eV": -0.5}, "Cl 3p": {"electrons_per_atom": 5.5, "centre_eV": -4.45, "lower_mark_eV": -5.7, "upper_mark_eV": -3.3}}, "shares_within_0.3_eV_of_the_valence_band_top_percent": {"V 3d": 10, "Cl 3p": 3, "Hg 5d": 1, "the rest": 87}, "shares_within_0.3_eV_of_the_conduction_band_bottom_percent": {"V 3d": 80, "Cl 3p": 13, "the rest": 8}, "shares_of_the_highest_filled_state_percent": {"Hg 5d": 1, "Cl 3p": 1, "V 3d": 1, "the rest": 97}, "shares_of_the_lowest_empty_state_percent": {"V 3d": 69, "Cl 3p": 11, "the rest": 20}}, "structure": {"cell": {"a": 18.851, "b": 3.536, "c": 6.236, "beta": 108.73}, "sites": [["Hg", "2a", 0, 0, 0], ["V", "4i", 0.2496, 0, 0.2495], ["Cl", "4i", 0.1716, 0, 0.8419], ["Cl", "4i", 0.3283, 0, 0.6558]], "relaxed_in": "r²SCAN+U+rVV10 (U = 1 eV on V)", "starting_structure": "a calculated one from the Alexandria database"}, "ground_state": {"method": "r²SCAN+U+rVV10", "program": "our DFT code", "energy_above_hull_meV_per_atom": 82, "magnetic_order": "antiferromagnetic"}, "notes_on_the_results": {"notes": ["The rest of the states lies in shells that aren't named, such as most elements' outer s, or in no orbital, as between the atoms. At the valence-band top it is so large that the named shells are a poor description. Most metals' empty p shells aren't projected on, so their neighbours' counts and shares take in part of that weight.", "The remaining notes are on the crystal's structure and ground state.", "In its magnetic order, a distortion strains the crystal by up to 0.6% and shifts atoms by up to 0.05 Å, which is averaged out in the structure that is given."]}, "run_times": {"this_property": ["Our DFT code, r²SCAN+U+rVV10 single point with density of states (14 atoms, 60 k-points, 560-point k-mesh for the density of states, spin-polarised): 2.6 min on 16 vCPUs (Intel Xeon)."]}}